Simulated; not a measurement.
{"subject": "Segregation of Zr to the coincidence interface of Mo(110) with TiN(001)", "series": ["Guests at the coincidence interface of Mo(110) with TiN(001), in which the guest changes", "Zr at the interfaces of Mo (bcc), in which the other material or the faces that meet changes"], "method": "Plane-wave PAW r²SCAN, at a cutoff of 510 eV, with no spin–orbit coupling, zero-point energy or entropy. The periodic cell has 150 sites and one guest for every 0.84 nm² of the interface, 8.2 Å from its images. Its size is fixed, and its second interface, whose atoms are held, is 13.4 Å away across the Mo. The learned potential PET-MAD proposed forms at the interface from 26 starts. r²SCAN relaxed 7 of those forms, mostly the likeliest to be lowest. The perfect crystal, in a cell of 128 sites, was searched likewise. The starts had the guest both on sites and in holes, and an atom that it replaces goes to the perfect crystal. A guest beside a vacancy wasn't tried, and a large one may lie lower there. Nor was it tried on the sites of the TiN or inside that, where it may lie lower. Relaxations ran to 0.015 eV/Å, looser than the program's default, on 5 k-points with a Gaussian smearing of 0.25 eV. Each energy is a single point on 30 k-points, at a smearing of 0.15 eV, with a search for lower electronic states, extrapolated to no smearing. In those the program solves a few k-points and interpolates to the rest, which isn't its default, and the search's trials take a coarser mesh. The other cells' meshes are about as dense. The other methods are such single points on r²SCAN's lowest structures, scaled to their own volume of Mo: PBEsol (480 eV, lengths × 0.9932) and RPBE (480 eV, lengths × 1.008). Neighbours are an element's atoms up to 1.25 times as far as its nearest. A segregation energy is a form's energy less that of the guest's lowest form in the perfect crystal, so a negative one means that the interface binds it. Whether the guest would dissolve or precipitate isn't tested.", "known_errors": "In our tests on 6 cases at interfaces, twice the area moved the lowest segregation energy by 0.04 eV on average (8% of the mean size, and at most 0.11 eV), and the change in the work of separation by 0.07 eV on average (8% of the mean size, and at most 0.18 eV). Harder searches on other potentials found a form over 0.05 eV lower, in the bulk or at the interface, in none of 20 random cases, and on the faces in 4 of 20. None of those tests had a compound wire or SiO2. ", "lab_check": "Too few measurements could be compared to pass or fail our segregation energies at interfaces. Against the only one, a loosely measured enthalpy at Al's interface with Al₂O₃, r²SCAN bound the guest too weakly, by 57% of the measured size.", "clean_interface": {"method": "r²SCAN", "surface_cells_of_wire_and_partner": [12, 10], "angle_between_their_shortest_lattice_vectors_deg": 26.2, "wire_strain_percent": 0, "partner_principal_strains_percent": [-1.9, -4.1], "wire_thickness_A": 13.4, "partner_thickness_A": 8.8, "wire_atoms_in_a_full_layer": 12, "wire_atoms_added_at_the_interface": -2, "wires_outer_layers": [{"atoms": 10, "spacing_from_the_partners_first_layer_A": 2.15}], "pairs_across_the_interface": {"Mo-N": {"shortest_A": 2.19, "within_2.7_A": {"pairs_per_nm2": 11.9, "mean_A": 2.21}}, "Mo-Ti": {"shortest_A": 2.7, "within_3.77_A": {"pairs_per_nm2": 47.5, "mean_A": 2.96}}}, "parted_face": "The faces keep the interface's own arrangement or number of atoms, so they aren't both perfect.", "work_of_adhesion_against_a_perfect_face_J_m2": 2.2, "work_of_parting_one_layer_within_the_wire_J_m2": 5.0, "found_by": "learned potentials' searches over translations and the number of the wire's atoms, with the lowest forms relaxed in r²SCAN. The orientation and termination were chosen, and the interface was kept sharp."}, "in_the_perfect_crystal": [{"form": "in place of Mo", "r²SCAN": {"site_without_the_guest": {"neighbours": "14 Mo at a mean 2.91 Å", "Voronoi_volume_A3": 15.6}, "guest_to_neighbours_A": {"Mo": [2.78, 2.78, 2.78, 2.78, 2.78, 2.78, 2.78, 2.78, 3.17, 3.17, 3.17, 3.17, 3.17, 3.17]}, "guest_Voronoi_volume_A3": 16.4, "largest_move_of_the_host_A": 0.05, "guest_Bader_charge_e": 1.2}}], "at_the_interface": [{"form": "in place of Mo, 1.1 Å from the plane", "such_places_per_nm2": 2.37, "r²SCAN": {"site_without_the_guest": {"neighbours": "1 N at a mean 2.23 Å, 7 Mo at a mean 2.92 Å and 4 Ti at a mean 2.98 Å", "Voronoi_volume_A3": 16.9}, "guest_to_neighbours_A": {"N": [2.27], "Mo": [2.63, 2.92, 3.02, 3.04, 3.05, 3.08, 3.09, 3.28], "Ti": [2.9, 2.93, 3.17, 3.23]}, "guest_Voronoi_volume_A3": 18.0, "largest_move_of_the_host_A": 0.13, "guest_Bader_charge_e": 1.27, "segregation_energy_eV": -0.81}}, {"form": "in place of Mo, 1.1 Å from the plane (the roomiest site)", "such_places_per_nm2": 2.37, "r²SCAN": {"site_without_the_guest": {"Voronoi_volume_A3": 17.2}, "guest_to_neighbours_A": {"N": [2.26], "Mo": [2.71, 2.86, 2.88, 2.99, 3.08, 3.09, 3.24], "Ti": [2.89, 2.98, 3.15, 3.16]}, "guest_Voronoi_volume_A3": 18.3, "largest_move_of_the_host_A": 0.13, "guest_Bader_charge_e": 1.24, "segregation_energy_eV": -0.72}}, {"form": "in place of Mo, 1.1 Å from the plane", "such_places_per_nm2": 2.37, "r²SCAN": {"site_without_the_guest": {"neighbours": "1 N at a mean 2.19 Å, 7 Mo at a mean 2.89 Å and 4 Ti at a mean 2.94 Å", "Voronoi_volume_A3": 16.6}, "guest_to_neighbours_A": {"N": [2.27], "Mo": [2.73, 2.83, 2.86, 2.96, 3.03, 3.07, 3.33], "Ti": [2.86, 3.01, 3.11, 3.21]}, "guest_Voronoi_volume_A3": 18.3, "largest_move_of_the_host_A": 0.18, "guest_Bader_charge_e": 1.21, "segregation_energy_eV": -0.63}}, {"form": "in place of Mo, 1.0 Å from the plane", "such_places_per_nm2": 2.37, "r²SCAN": {"site_without_the_guest": {"neighbours": "1 N at a mean 2.22 Å, 7 Mo at a mean 2.87 Å and 4 Ti at a mean 2.95 Å", "Voronoi_volume_A3": 16.0}, "guest_to_neighbours_A": {"N": [2.29], "Mo": [2.6, 2.88, 2.96, 3.0, 3.03, 3.06, 3.12], "Ti": [2.85, 2.93, 3.18, 3.23]}, "guest_Voronoi_volume_A3": 17.5, "largest_move_of_the_host_A": 0.22, "guest_Bader_charge_e": 1.25, "segregation_energy_eV": -0.62}}, {"form": "in place of Mo, 3.2 Å from the plane", "such_places_per_nm2": 2.37, "r²SCAN": {"site_without_the_guest": {"neighbours": "12 Mo at a mean 2.88 Å", "Voronoi_volume_A3": 16.6}, "guest_off_that_site_A": 0.33, "guest_to_neighbours_A": {"Mo": [2.74, 2.81, 2.83, 2.83, 2.85, 2.85, 3.02, 3.04, 3.23, 3.27, 3.36, 3.38]}, "guest_Voronoi_volume_A3": 19.5, "largest_move_of_the_host_A": 0.51, "guest_Bader_charge_e": 1.3, "segregation_energy_eV": -0.51}}, {"form": "in place of Mo, 1.0 Å from the plane", "such_places_per_nm2": 2.37, "r²SCAN": {"site_without_the_guest": {"neighbours": "1 N at a mean 2.20 Å, 6 Mo at a mean 2.77 Å and 4 Ti at a mean 2.95 Å", "Voronoi_volume_A3": 15.9}, "guest_to_neighbours_A": {"N": [2.26], "Mo": [2.62, 2.86, 2.87, 2.88, 2.89, 3.04], "Ti": [2.86, 2.89, 3.16, 3.2]}, "guest_Voronoi_volume_A3": 17.2, "largest_move_of_the_host_A": 0.14, "guest_Bader_charge_e": 1.21, "segregation_energy_eV": -0.41}}, {"form": "in place of Mo, 3.3 Å from the plane (the tightest site)", "such_places_per_nm2": 2.37, "r²SCAN": {"site_without_the_guest": {"neighbours": "12 Mo at a mean 2.86 Å", "Voronoi_volume_A3": 15.7}, "guest_to_neighbours_A": {"Mo": [2.6, 2.72, 2.78, 2.79, 2.8, 2.83, 2.83, 2.91, 3.16, 3.16, 3.19, 3.22]}, "guest_Voronoi_volume_A3": 16.8, "largest_move_of_the_host_A": 0.14, "guest_Bader_charge_e": 1.09, "segregation_energy_eV": 0.29}}], "lowest_form": {"segregation_energy_eV": {"r²SCAN": -0.81, "PBEsol": -0.82, "RPBE": -0.77}, "agreement": "The methods agree on the sign. In r²SCAN, PBEsol and RPBE the interface binds the guest. They span 0.05 eV, or 6% of the largest."}, "cohesion": {"method": "The cell is parted between its two materials by 13 Å of vacuum, with a dipole correction, and relaxed. The change in the work of separation is the guest's energy on the faces less that in its lowest form at the interface (Rice and Wang's measure), so a positive one strengthens it and a negative one embrittles it. This is ideal brittle parting, with no plasticity, and it matters only as far as the guest gathers there. r²SCAN relaxed 6 of the potential's forms on the faces. Some places that would also draw an added Mo atom out of the perfect crystal aren't counted for an added guest. The two materials stay joined at the cell's second interface.", "lab_check": "This sort missed its lab check, of the sign of a guest's effect on adhesion. With the guest in the lowest form that counted on either face, r²SCAN (in some cases r²SCAN+rVV10) had the right sign in 12 of 13 cases where it lowers a measured adhesion, and in 6 of 11 where it raises one (3 of 11 before we found values on oxides' faces unsound, and stopped counting them). With the guest kept on the wire's face those were 9 of 13 and 9 of 11. Most of the measurements are loose, and a bare face can be far more reactive than a real one.", "doubts": ["Some of these results are doubtful; see the notes after them."], "with_the_guest_on_the_face_of_the_wire": {"form": "in place of Mo, 0.2 Å beyond the outermost plane of the face of Mo", "r²SCAN": {"site_without_the_guest": {"neighbours": "9 Mo at a mean 2.85 Å"}, "guest_off_that_site_A": 0.35, "guest_to_neighbours_A": {"Mo": [2.79, 2.83, 2.86, 2.89, 2.92, 3.14, 3.15, 3.2, 3.32]}, "largest_move_of_the_host_A": 0.12, "guest_Bader_charge_e": 1.09, "change_in_work_function_eV": -0.1, "segregation_energy_eV": -1.24}, "change_in_work_of_separation_eV_per_guest": {"r²SCAN": -0.42, "PBEsol": -0.39, "RPBE": -0.32}, "at_this_coverage": {"r²SCAN": {"J_m2": -0.08, "percent_of_the_clean_work": -2.7}}, "agreement": "The methods agree on the sign. In r²SCAN, PBEsol and RPBE it lowers the work of separation of the interface. They span 0.10 eV, or 24% of the largest."}, "with_the_guest_on_the_face_of_the_other_material": {"form": "added, 1.8 Å beyond the outermost plane of the face of TiN", "r²SCAN": {"guest_to_neighbours_A": {"N": [2.16, 2.17], "Ti": [2.58, 2.58]}, "largest_move_of_the_host_A": 0.2, "guest_Bader_charge_e": 0.74, "change_in_work_function_eV": -0.12, "segregation_energy_eV": 3.04}, "change_in_work_of_separation_eV_per_guest": {"r²SCAN": 3.85, "PBEsol": 3.88, "RPBE": 3.75}, "at_this_coverage": {"r²SCAN": {"J_m2": 0.73, "percent_of_the_clean_work": 24.7}}, "agreement": "The methods agree on the sign. In r²SCAN, PBEsol and RPBE it raises the work of this parting, which isn't the easiest. They span 0.13 eV, or 3% of the largest."}, "notes_on_the_results": {"doubts": ["Relaxed again without the guest, the host of the form on the Mo ends in another form, 1.51 eV below the clean parted cell in r²SCAN. The guest's energies there count from that host. If it takes that form only once the guest has gone, they're too high by as much.", "So its faces are metastable, and the value of a guest that disturbs them is unsure by up to about 1.6 eV."]}}, "structure": {"about": "The lowest form at the interface, relaxed in r²SCAN, in Å, from the guest outwards. The interface is normal to z.", "cell": [[8.186, 0.0, 0.0], [1.819, 10.29, 0.0], [0.0, 0.0, 22.202]], "atoms": "Zr 0.00 0.00 0.00; N 0.17 0.30 2.24; Mo 0.59 1.18 -2.28; Ti 0.22 -1.74 2.30; Mo -1.24 -1.45 -2.21; Ti -1.88 0.31 2.23; Mo -2.08 -2.19 0.09; Mo 1.96 2.33 0.02; Mo 1.43 -1.50 -2.23; Mo -1.72 2.55 0.00; Mo 2.58 -1.70 0.12; Ti 2.24 0.33 2.22; Ti 0.13 2.39 2.18; Mo -2.18 1.12 -2.19; N -1.83 -1.76 2.29; Mo 0.55 -3.44 0.13; Mo -3.60 0.34 0.06; N 2.29 -1.72 2.29; N -1.90 2.39 2.21; N 2.17 2.38 2.21; Mo 3.26 1.06 -2.10; Mo -0.34 3.68 -2.16; Ti 0.17 0.33 4.34; N 0.28 -3.77 2.30; Mo -0.35 -0.18 -4.42; N -3.90 0.33 2.23; Mo -0.36 -4.06 -2.17; N 0.22 -1.74 4.41; Ti -1.77 -3.80 2.24; N -1.87 0.32 4.37; Mo -3.99 -1.49 -2.14; Ti -3.86 -1.75 2.26; Mo 0.33 4.79 0.04; N 2.22 0.33 4.34; Mo 2.42 3.71 -2.18; N 0.13 2.38 4.33; N 0.10 4.45 2.23; Ti 2.32 -3.79 2.26; Mo 2.41 -0.19 -4.41; Ti -1.83 -1.74 4.40; Mo 2.40 -4.01 -2.14; Mo -1.27 2.40 -4.39; Mo 1.48 2.39 -4.38; Ti 2.28 -1.72 4.38; Mo 0.58 -2.76 -4.41; Mo -3.05 3.74 -2.13; Ti 4.23 2.38 2.11; Ti -1.91 2.39 4.32; Ti -1.96 4.44 2.18; Mo -3.08 -0.18 -4.37; Ti 2.17 2.38 4.31; Ti 2.13 4.47 2.19; Mo -3.00 -4.04 -2.20; Mo -2.16 -2.75 -4.39; Mo -4.14 -3.91 0.11; Ti 0.28 -3.79 4.41; Ti -3.91 0.34 4.34; Mo 3.87 4.39 0.09; N -3.83 -3.82 2.29; N -1.78 -3.79 4.40; N -3.87 -1.73 4.40; Mo 3.31 -2.75 -4.38; Ti 0.09 4.44 4.34; N 2.31 -3.79 4.40; N 4.22 2.38 4.29; N 4.16 4.42 2.25; N -1.96 4.44 4.33; Mo 4.21 2.39 -4.40; N 0.17 0.33 6.54; N 2.13 4.44 4.36; Mo 0.58 4.96 -4.40; Mo 0.58 1.10 -6.60; Ti 0.21 -1.72 6.55; Ti -1.86 0.34 6.55; Ti 2.21 0.34 6.50; Mo -1.25 -1.46 -6.60; Mo 1.49 -1.47 -6.61; Ti 0.13 2.38 6.53; Ti -3.83 -3.81 4.39; Mo -2.16 4.97 -4.39; N -1.82 -1.73 6.57; Mo -2.17 1.11 -6.62; N 2.26 -1.73 6.54; N -1.91 2.38 6.49; N 2.17 2.38 6.49; Mo 3.30 4.97 -4.38; Mo 3.30 1.11 -6.61; Ti 4.17 4.43 4.34; Mo -0.35 3.68 -6.60; N -3.92 0.33 6.49; N 0.26 -3.79 6.57; Mo -0.34 -4.04 -6.60; Ti -1.77 -3.80 6.55; Ti -3.87 -1.73 6.57; Mo -3.98 -1.47 -6.62; N 0.09 4.44 6.53; Ti 2.31 -3.80 6.58; Mo 2.41 3.68 -6.62; Ti 4.22 2.38 6.48; Ti -1.95 4.43 6.50; Mo 2.40 -4.04 -6.62; Mo -3.07 3.68 -6.62; Ti 2.12 4.43 6.55; Mo -3.07 -4.04 -6.61; N -3.82 -3.79 6.54; Ti 0.14 0.28 8.76; Mo -0.34 -0.16 -8.79; N 2.22 0.33 8.55; N 4.17 4.44 6.49; N 0.22 -1.72 8.75; N -1.90 0.38 8.71; N 0.13 2.39 8.67; Ti -1.87 -1.76 8.72; Ti 2.29 -1.71 8.66; Mo 2.42 -0.19 -8.87; Ti -1.89 2.44 8.66; Mo -1.25 2.35 -8.81; Ti 2.14 2.33 8.66; Mo 1.49 2.43 -8.81; Mo 0.61 -2.76 -8.82; Mo -3.06 -0.21 -8.85; Ti -3.91 0.38 8.62; Mo -2.18 -2.75 -8.82; Ti 0.30 -3.76 8.72; N -1.79 -3.80 8.75; N -3.89 -1.70 8.74; N 4.22 2.39 8.49; N 2.32 -3.82 8.74; N -1.97 4.44 8.55; Ti 0.12 4.49 8.76; Mo 3.30 -2.76 -8.87; N 2.15 4.39 8.71; Mo 0.58 4.94 -8.80; Mo 4.22 2.39 -8.90; Ti -3.85 -3.81 8.66; Mo -2.18 4.96 -8.87; Ti 4.16 4.39 8.62; Mo 3.30 4.98 -8.85; Mo 0.63 1.17 -10.94; Mo -1.17 -1.46 -10.89; Mo 1.42 -1.46 -10.96; Mo -2.17 0.99 11.06; Mo 3.28 1.11 -10.98; Mo -0.38 3.60 -10.94; Mo -0.39 -4.06 -10.89; Mo -3.96 -1.53 10.95; Mo 2.39 -3.98 10.95; Mo 2.42 3.79 11.06; Mo -3.03 3.67 -10.98; Mo -2.99 -4.05 -10.96"}, "run_times": ["relaxations with the learned potential PET-MAD, which propose the guest's sites, 3 runs (128 to 150 atoms): 69 to 199 s each on 16 vCPUs (AMD EPYC, Intel Xeon).", "r²SCAN relaxation, 14 runs (128 to 150 atoms): 151 to 4,467 s each on 8 vCPUs (AMD EPYC, AMD EPYC 9755, Intel Xeon).", "r²SCAN single point, with a search for lower electronic states, in the DFT code, 2 runs (128 to 150 atoms): 35 to 75 s each on one H200.", "r²SCAN single point, with a search for lower electronic states, in the DFT code, 6 runs (128 to 151 atoms): 36 to 160 s each on one H100.", "PBEsol stresses of the perfect crystal, for its lattice, in the DFT code (1 atoms): 5 s on 16 vCPUs (AMD EPYC).", "PBEsol single point, with a search for lower electronic states, in the DFT code, 7 runs (128 to 151 atoms): 28 to 44 s each on one H100.", "PBEsol single point, with a search for lower electronic states, in the DFT code (128 atoms): 269 s on 16 vCPUs (AMD EPYC).", "RPBE stresses of the perfect crystal, for its lattice, in the DFT code (1 atoms): 4 s on 16 vCPUs (AMD EPYC).", "RPBE single point, with a search for lower electronic states, in the DFT code, 7 runs (128 to 151 atoms): 24 to 53 s each on one H100.", "RPBE single point, with a search for lower electronic states, in the DFT code (128 atoms): 164 s on 16 vCPUs (AMD EPYC).", "r²SCAN single point, with a search for lower electronic states, in the DFT code, 8 runs (150 atoms): 764 to 2,714 s each on 16 vCPUs (AMD EPYC, Intel Xeon).", "PBEsol single point, with a search for lower electronic states, in the DFT code, 2 runs (150 atoms): 24 to 35 s each on one H200.", "RPBE single point, with a search for lower electronic states, in the DFT code, 2 runs (150 atoms): 24 to 41 s each on one H200.", "r²SCAN relaxation (150 atoms): 21 s on one H200.", "r²SCAN relaxation, 5 runs (150 to 151 atoms): 434 to 759 s each on 16 vCPUs (AMD EPYC, Intel Xeon).", "r²SCAN relaxation, 4 runs (150 to 151 atoms): 19 to 29 s each on one H100."]}